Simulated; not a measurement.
{"formula": "RbPb2Br5", "space_group": "I4/mcm", "property": "the gap and the moments in a hybrid functional", "method": {"name": "a hybrid functional, starting from the crystal as relaxed in r²SCAN+rVV10", "program": "dft", "settings": {"hybrid": "PBE0"}, "run_in": "PBE0", "as_run": ["The DFT code calculated the crystal as relaxed in r²SCAN+rVV10, with no atom moved, in PBE0, which has 25% exact exchange at every range, with the rest of exchange and correlation from PBE."], "in_general": "Bands and any moments are made self-consistent in the hybrid from the ground state's magnetic order, with atoms held and without spin–orbit coupling. The less a crystal screens, the more exact exchange it needs. In our tests against 125 nonmagnetic solids' measured gaps, HSE06 was mostly nearer where PBE0 gave under 5 eV, which averaged 0.5 too wide. PBE0 was nearer above. Beyond 6.5 eV both fell short. The DFT code gives the levels and the moments, and our own scripts find the band edges among them.", "caveats": ["Spin–orbit coupling, which is left out, may narrow this gap. In our tests on 186 insulators with lead, pooled over methods from PBE and r²SCAN to hybrids and G₀W₀, it took 0.3 eV off the gap in the median, and up to 1.4."]}, "notes": ["The DFT code calculated the crystal as relaxed in r²SCAN+rVV10, with no atom moved, in PBE0, which has 25% exact exchange at every range, with the rest of exchange and correlation from PBE."], "values": {"band_gap_by_PBE0_in_eV": 4.5}, "structure": {"cell": {"a": 8.394, "c": 14.41}, "sites": [["Rb", "4a", 0, 0, 0.25], ["Pb", "8h", 0.1633, 0.6633, 0], ["Br", "4c", 0, 0, 0], ["Br", "16l", 0.1549, 0.6549, 0.3629]], "relaxed_in": "r²SCAN+rVV10", "starting_structure": "a measured one from the Crystallography Open Database"}, "notes_on_the_results": {"notes": ["Band gap (PBE0): 4.50 eV, indirect, from a point near k = (0.56, 0, 0.03) to the zone-boundary point k = (0, 0, 1). The least direct gap is 4.64 eV, at the zone-boundary point k = (0, 0, 1). Spin–orbit coupling, which is left out, may narrow this gap. In our tests on 186 insulators with lead, pooled over methods from PBE and r²SCAN to hybrids and G₀W₀, it took 0.3 eV off the gap in the median, and up to 1.4. r²SCAN+rVV10's own gap is 3.35 eV, and its least direct gap is 3.48 eV. Here k is in the reciprocal axes of the conventional cell."]}, "run_times": {"this_calculation": ["PBE0 single point with band energies (16 atoms, 16 k-points, bands at 3 k-points): 88 s on 16 vCPUs (Intel Xeon)."]}}